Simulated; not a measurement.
{"formula": "Ti2NiB2", "space_group": "Cmmm", "property": "electric field gradients and quadrupole couplings", "method": {"name": "r²SCAN", "program": "our DFT code", "known_error": "In our tests on 74 crystals, none a known magnet or with a U, 83 quadrupole couplings lay typically 10% from the measured ones, but small ones can be far off, and in four salts with nearly degenerate d orbitals Fe's Mössbauer splittings were mostly 1.6 to 3 times too large."}, "notes": ["The gradients are for atoms at rest. Vzz is the tensor's principal value of largest size. A coupling is the size of eQVzz/h, for the isotope's tabulated quadrupole moment Q (Stone, IAEA, INDC(NDS)-0833, 2021).", "The gradient at Ni is less sure than the known error says. In our repeats of gradients over 0.3 × 10²¹ V/m² that passed our other checks, our DFT code's and VASP's sizes differed by over a quarter at 17 of 48 sites of Ni and 12 of 44 of Ir, against 4% of all others.", "The gradients are those of the magnetic state, whose order, uneven filling of the orbitals or slight distortion can give a site a gradient or an asymmetry that the structure's symmetry forbids. Where it makes a site's atoms differ, the largest is given. An NQR line leaves out the hyperfine field of that order, which would split it."], "caution": "Some of these results are doubtful; see the notes after them.", "structure": {"cell": {"a": 2.998, "b": 10.703, "c": 3.261}, "sites": [["Ti", "4i", 0, 0.1368, 0], ["Ni", "2c", 0.5, 0, 0.5], ["B", "4j", 0, 0.2941, 0.5]], "relaxed_in": "r²SCAN", "starting_structure": "a calculated one, made by putting other elements into a structure from the Materials Project or the Crystallography Open Database and relaxing it with the learned potential PET-OMat"}, "values": {"sites": {"Ti": {"Vzz_1e21_V_per_m2": -1.45, "asymmetry": 0.12, "isotope": "49Ti", "quadrupole_coupling_size_MHz": 8.65, "highest_NQR_line_MHz": 1.85}, "Ni": {"Vzz_1e21_V_per_m2": 3.19, "asymmetry": 0.04, "isotope": "61Ni", "quadrupole_coupling_size_MHz": 12.5, "highest_NQR_line_MHz": 6.26}, "B": {"Vzz_1e21_V_per_m2": 0.18, "asymmetry": 0.49, "Vzz_axis": "along b", "isotope": "11B", "quadrupole_coupling_size_MHz": 0.175, "highest_NQR_line_MHz": 0.091}}}, "ground_state": {"method": "r²SCAN", "program": "our DFT code", "energy_above_hull_meV_per_atom": 24, "magnetic_order": "antiferromagnetic", "kind_of_order_is_decided_in_this_method": false}, "notes_on_the_results": {"notes": ["By Löwdin's projections, B's p orbital along the axis of Vzz holds 0.97 electrons, and the two across it 0.92 each on average. These counts move charge from anions to cations, so they compare only between sites with like neighbours, and to about 0.03 electron. In our tests an imbalance of under 0.2 electron followed the gradient poorly.", "At Ti and Ni, a coarser mesh of k-points may change the gradient by up to a quarter, or by 0.04 × 10²¹ V/m² where it is small.", "The remaining notes are on the crystal's structure and ground state.", "The magnetic order is undecided, since the lowest states are too close to rank with confidence. Only some starts reach its moments, and DFT often gives such a metal moments that the real one lacks, so this one's may not be real."]}, "run_times": {"this_property": ["Our DFT code, r²SCAN single point with electric field gradients, 2 runs (10 atoms, spin-polarised): 52 s (1,764 k-points) and 2.5 min (3,920 k-points) on 16 vCPUs.", "Our DFT code, r²SCAN single point (10 atoms, 864 k-points, spin-polarised): 36 s on 16 vCPUs (AMD EPYC).", "Together these used 63 vCPU-minutes."]}}